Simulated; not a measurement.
{"series": "On YF₃(010), one Y atom takes one C₂H₅ after another", "what_changes": "their number", "about": "These values are gathered from the members' own records, and the series may have further members that aren't given here. A pair of members is compared in the methods that have both. The methods disagree on it if two put it in opposite orders, each by more than any stated margin, and it's otherwise too close to tell if one is within that margin. Signs are counted likewise. A percentage is null where the mean size is within the margin. Agreement between methods doesn't show that they're right.", "quantities": [{"quantity": "the energy to take up the last ligand from its acid, in eV", "methods_and_checks": ["A model of a step in thermal atomic layer etching. Materials and reagents are varied systematically, so this pair needn't be a known or workable etch. Each value is the energy of its equation's right side less the left, so a large positive one is a very unfavourable step. What isn't in square brackets is a gas. Each gas is the one written molecule, though some would condense or form dimers, as those of Al and Ga do strongly. Plane-wave PAW DFT, with no zero-point terms. Learned potentials proposed the structures, r²SCAN+rVV10 converged them, and any other method is a single point on those. RPBE has no dispersion term, so can put a state that dispersion binds, as it does a large adsorbed molecule, far too high. This sort missed our check against the temperatures at which chlorosilanes and TiCl₄ begin to etch fluoride powders, which tests only an order. Over 17 cases, the energy of an atom's whole removal from one flat face in r²SCAN+rVV10 put 28 of 38 like pairs (74%) in the measured order, where the mark was 75% and chance gives 50%. Those cases rest on seven slabs, and no other ligand or sort of surface was tested. With two or more ligands on the atom, one search alone can miss a far lower form. "], "members": [{"member": "1", "note": "[surface] + C₂H₆ → [Y with 1 C₂H₅] + HF.", "r²SCAN+rVV10": 2.9, "HSE06-D3(BJ)": 2.77, "rev-vdW-DF2": 2.83, "RPBE": 3.16, "ωB97M-V": 2.88}, {"member": "2", "note": "[Y with 1 C₂H₅] + C₂H₆ → [Y with 2 C₂H₅] + HF. With 2 C₂H₅, a form with a ligand on a neighbouring atom may lie lower.", "r²SCAN+rVV10": 3.04, "HSE06-D3(BJ)": 2.9, "rev-vdW-DF2": 2.97, "RPBE": 3.38, "ωB97M-V": 2.99}, {"member": "3", "note": "One of its states wasn't found as a sound minimum, though it may have one."}], "agreement": {"margin": 0.03, "all methods but RPBE": {"on_each_member's_sign": {"agree": 2, "disagree": 0}, "on_each_pair's_order": {"agree": 1, "disagree": 0}}, "all methods": {"on_each_member's_sign": {"agree": 2, "disagree": 0}, "on_each_pair's_order": {"agree": 1, "disagree": 0}}, "HSE06-D3(BJ) against r²SCAN+rVV10": {"on_each_member's_sign": {"agree": 2, "disagree": 0}, "on_each_pair's_order": {"agree": 1, "disagree": 0}, "mean_difference": -0.135, "mean_absolute_difference_as_percent_of_the_mean_size": 4.5, "mean_absolute_difference_in_changes_between_members_as_percent_of_their_mean_size": 7.1}, "rev-vdW-DF2 against r²SCAN+rVV10": {"on_each_member's_sign": {"agree": 2, "disagree": 0}, "on_each_pair's_order": {"agree": 1, "disagree": 0}, "mean_difference": -0.07, "mean_absolute_difference_as_percent_of_the_mean_size": 2.4, "mean_absolute_difference_in_changes_between_members_as_percent_of_their_mean_size": 0.0}, "ωB97M-V against r²SCAN+rVV10": {"on_each_member's_sign": {"agree": 2, "disagree": 0}, "on_each_pair's_order": {"agree": 1, "disagree": 0}, "mean_difference": -0.035, "mean_absolute_difference_as_percent_of_the_mean_size": 1.2, "mean_absolute_difference_in_changes_between_members_as_percent_of_their_mean_size": 21.4}, "RPBE against r²SCAN+rVV10": {"on_each_member's_sign": {"agree": 2, "disagree": 0}, "on_each_pair's_order": {"agree": 1, "disagree": 0}, "mean_difference": 0.3, "mean_absolute_difference_as_percent_of_the_mean_size": 10.1, "mean_absolute_difference_in_changes_between_members_as_percent_of_their_mean_size": 57.1}}}, {"quantity": "the energy for the atom to leave with its ligands, in eV", "methods_and_checks": ["A model of a step in thermal atomic layer etching. Materials and reagents are varied systematically, so this pair needn't be a known or workable etch. Each value is the energy of its equation's right side less the left, so a large positive one is a very unfavourable step. What isn't in square brackets is a gas. Each gas is the one written molecule, though some would condense or form dimers, as those of Al and Ga do strongly. Plane-wave PAW DFT, with no zero-point terms. Learned potentials proposed the structures, r²SCAN+rVV10 converged them, and any other method is a single point on those. RPBE has no dispersion term, so can put a state that dispersion binds, as it does a large adsorbed molecule, far too high. This sort missed our check against the temperatures at which chlorosilanes and TiCl₄ begin to etch fluoride powders, which tests only an order. Over 17 cases, the energy of an atom's whole removal from one flat face in r²SCAN+rVV10 put 28 of 38 like pairs (74%) in the measured order, where the mark was 75% and chance gives 50%. Those cases rest on seven slabs, and no other ligand or sort of surface was tested. With two or more ligands on the atom, one search alone can miss a far lower form. "], "members": [{"member": "1", "note": "[Y with 1 C₂H₅] → [vacancy] + YF₂(C₂H₅).", "r²SCAN+rVV10": 6.35, "HSE06-D3(BJ)": 5.81, "rev-vdW-DF2": 5.41, "RPBE": 3.04, "ωB97M-V": 6.48}, {"member": "2", "note": "[Y with 2 C₂H₅] → [vacancy] + YF(C₂H₅)₂. With 2 C₂H₅, a form with a ligand on a neighbouring atom may lie lower.", "r²SCAN+rVV10": 6.04, "HSE06-D3(BJ)": 5.56, "rev-vdW-DF2": 5.13, "RPBE": 2.42, "ωB97M-V": 6.22}, {"member": "3", "note": "One of its states wasn't found as a sound minimum, though it may have one."}], "agreement": {"margin": 0.03, "all methods but RPBE": {"on_each_member's_sign": {"agree": 2, "disagree": 0}, "on_each_pair's_order": {"agree": 1, "disagree": 0}}, "all methods": {"on_each_member's_sign": {"agree": 2, "disagree": 0}, "on_each_pair's_order": {"agree": 1, "disagree": 0}}, "HSE06-D3(BJ) against r²SCAN+rVV10": {"on_each_member's_sign": {"agree": 2, "disagree": 0}, "on_each_pair's_order": {"agree": 1, "disagree": 0}, "mean_difference": -0.51, "mean_absolute_difference_as_percent_of_the_mean_size": 8.2, "mean_absolute_difference_in_changes_between_members_as_percent_of_their_mean_size": 19.4}, "rev-vdW-DF2 against r²SCAN+rVV10": {"on_each_member's_sign": {"agree": 2, "disagree": 0}, "on_each_pair's_order": {"agree": 1, "disagree": 0}, "mean_difference": -0.925, "mean_absolute_difference_as_percent_of_the_mean_size": 14.9, "mean_absolute_difference_in_changes_between_members_as_percent_of_their_mean_size": 9.7}, "ωB97M-V against r²SCAN+rVV10": {"on_each_member's_sign": {"agree": 2, "disagree": 0}, "on_each_pair's_order": {"agree": 1, "disagree": 0}, "mean_difference": 0.155, "mean_absolute_difference_as_percent_of_the_mean_size": 2.5, "mean_absolute_difference_in_changes_between_members_as_percent_of_their_mean_size": 16.1}, "RPBE against r²SCAN+rVV10": {"on_each_member's_sign": {"agree": 2, "disagree": 0}, "on_each_pair's_order": {"agree": 1, "disagree": 0}, "mean_difference": -3.46, "mean_absolute_difference_as_percent_of_the_mean_size": 55.9, "mean_absolute_difference_in_changes_between_members_as_percent_of_their_mean_size": 100.0}}}, {"quantity": "the energy of the whole removal from this site, in eV", "methods_and_checks": ["A model of a step in thermal atomic layer etching. Materials and reagents are varied systematically, so this pair needn't be a known or workable etch. Each value is the energy of its equation's right side less the left, so a large positive one is a very unfavourable step. What isn't in square brackets is a gas. Each gas is the one written molecule, though some would condense or form dimers, as those of Al and Ga do strongly. Plane-wave PAW DFT, with no zero-point terms. Learned potentials proposed the structures, r²SCAN+rVV10 converged them, and any other method is a single point on those. RPBE has no dispersion term, so can put a state that dispersion binds, as it does a large adsorbed molecule, far too high. This sort missed our check against the temperatures at which chlorosilanes and TiCl₄ begin to etch fluoride powders, which tests only an order. Over 17 cases, the energy of an atom's whole removal from one flat face in r²SCAN+rVV10 put 28 of 38 like pairs (74%) in the measured order, where the mark was 75% and chance gives 50%. Those cases rest on seven slabs, and no other ligand or sort of surface was tested. With two or more ligands on the atom, one search alone can miss a far lower form. "], "members": [{"member": "1", "note": "[surface] + C₂H₆ → [vacancy] + YF₂(C₂H₅) + HF.", "r²SCAN+rVV10": 9.25, "HSE06-D3(BJ)": 8.58, "rev-vdW-DF2": 8.24, "RPBE": 6.2, "ωB97M-V": 9.36}, {"member": "2", "note": "[surface] + 2 C₂H₆ → [vacancy] + YF(C₂H₅)₂ + 2 HF.", "r²SCAN+rVV10": 11.98, "HSE06-D3(BJ)": 11.22, "rev-vdW-DF2": 10.93, "RPBE": 8.96, "ωB97M-V": 12.09}, {"member": "3", "note": "[surface] + 3 C₂H₆ → [vacancy] + Y(C₂H₅)₃ + 3 HF.", "r²SCAN+rVV10": 14.72, "HSE06-D3(BJ)": 13.89, "rev-vdW-DF2": 13.64, "RPBE": 11.78, "ωB97M-V": 14.85}], "agreement": {"margin": 0.03, "all methods but RPBE": {"on_each_member's_sign": {"agree": 3, "disagree": 0}, "on_each_pair's_order": {"agree": 3, "disagree": 0}}, "all methods": {"on_each_member's_sign": {"agree": 3, "disagree": 0}, "on_each_pair's_order": {"agree": 3, "disagree": 0}}, "HSE06-D3(BJ) against r²SCAN+rVV10": {"on_each_member's_sign": {"agree": 3, "disagree": 0}, "on_each_pair's_order": {"agree": 3, "disagree": 0}, "mean_difference": -0.753, "mean_absolute_difference_as_percent_of_the_mean_size": 6.3, "mean_absolute_difference_in_changes_between_members_as_percent_of_their_mean_size": 2.9}, "rev-vdW-DF2 against r²SCAN+rVV10": {"on_each_member's_sign": {"agree": 3, "disagree": 0}, "on_each_pair's_order": {"agree": 3, "disagree": 0}, "mean_difference": -1.05, "mean_absolute_difference_as_percent_of_the_mean_size": 8.7, "mean_absolute_difference_in_changes_between_members_as_percent_of_their_mean_size": 1.3}, "ωB97M-V against r²SCAN+rVV10": {"on_each_member's_sign": {"agree": 3, "disagree": 0}, "on_each_pair's_order": {"agree": 3, "disagree": 0}, "mean_difference": 0.117, "mean_absolute_difference_as_percent_of_the_mean_size": 1.0, "mean_absolute_difference_in_changes_between_members_as_percent_of_their_mean_size": 0.4}, "RPBE against r²SCAN+rVV10": {"on_each_member's_sign": {"agree": 3, "disagree": 0}, "on_each_pair's_order": {"agree": 3, "disagree": 0}, "mean_difference": -3.0, "mean_absolute_difference_as_percent_of_the_mean_size": 25.1, "mean_absolute_difference_in_changes_between_members_as_percent_of_their_mean_size": 2.0}}}, {"quantity": "the energy of the whole removal from the bulk crystal, in eV", "methods_and_checks": ["A model of a step in thermal atomic layer etching. Materials and reagents are varied systematically, so this pair needn't be a known or workable etch. Each value is the energy of its equation's right side less the left, so a large positive one is a very unfavourable step. What isn't in square brackets is a gas. Each gas is the one written molecule, though some would condense or form dimers, as those of Al and Ga do strongly. Plane-wave PAW DFT, with no zero-point terms. Learned potentials proposed the structures, r²SCAN+rVV10 converged them, and any other method is a single point on those. RPBE has no dispersion term, so can put a state that dispersion binds, as it does a large adsorbed molecule, far too high. This sort missed our check against the temperatures at which chlorosilanes and TiCl₄ begin to etch fluoride powders, which tests only an order. Over 17 cases, the energy of an atom's whole removal from one flat face in r²SCAN+rVV10 put 28 of 38 like pairs (74%) in the measured order, where the mark was 75% and chance gives 50%. Those cases rest on seven slabs, and no other ligand or sort of surface was tested. With two or more ligands on the atom, one search alone can miss a far lower form. "], "members": [{"member": "1", "note": "[Y's share of the crystal] + C₂H₆ → YF₂(C₂H₅) + HF.", "r²SCAN+rVV10": 7.5, "HSE06-D3(BJ)": 7.1, "rev-vdW-DF2": 6.76, "RPBE": 5.31, "ωB97M-V": 7.52}, {"member": "2", "note": "[Y's share of the crystal] + 2 C₂H₆ → YF(C₂H₅)₂ + 2 HF.", "r²SCAN+rVV10": 10.23, "HSE06-D3(BJ)": 9.75, "rev-vdW-DF2": 9.45, "RPBE": 8.07, "ωB97M-V": 10.25}, {"member": "3", "note": "[Y's share of the crystal] + 3 C₂H₆ → Y(C₂H₅)₃ + 3 HF.", "r²SCAN+rVV10": 12.97, "HSE06-D3(BJ)": 12.42, "rev-vdW-DF2": 12.16, "RPBE": 10.89, "ωB97M-V": 13.01}], "agreement": {"margin": 0.03, "all methods but RPBE": {"on_each_member's_sign": {"agree": 3, "disagree": 0}, "on_each_pair's_order": {"agree": 3, "disagree": 0}}, "all methods": {"on_each_member's_sign": {"agree": 3, "disagree": 0}, "on_each_pair's_order": {"agree": 3, "disagree": 0}}, "HSE06-D3(BJ) against r²SCAN+rVV10": {"on_each_member's_sign": {"agree": 3, "disagree": 0}, "on_each_pair's_order": {"agree": 3, "disagree": 0}, "mean_difference": -0.477, "mean_absolute_difference_as_percent_of_the_mean_size": 4.7, "mean_absolute_difference_in_changes_between_members_as_percent_of_their_mean_size": 2.7}, "rev-vdW-DF2 against r²SCAN+rVV10": {"on_each_member's_sign": {"agree": 3, "disagree": 0}, "on_each_pair's_order": {"agree": 3, "disagree": 0}, "mean_difference": -0.777, "mean_absolute_difference_as_percent_of_the_mean_size": 7.6, "mean_absolute_difference_in_changes_between_members_as_percent_of_their_mean_size": 1.3}, "ωB97M-V against r²SCAN+rVV10": {"on_each_member's_sign": {"agree": 3, "disagree": 0}, "on_each_pair's_order": {"agree": 3, "disagree": 0}, "mean_difference": 0.0267, "mean_absolute_difference_as_percent_of_the_mean_size": 0.3, "mean_absolute_difference_in_changes_between_members_as_percent_of_their_mean_size": 0.4}, "RPBE against r²SCAN+rVV10": {"on_each_member's_sign": {"agree": 3, "disagree": 0}, "on_each_pair's_order": {"agree": 3, "disagree": 0}, "mean_difference": -2.14, "mean_absolute_difference_as_percent_of_the_mean_size": 20.9, "mean_absolute_difference_in_changes_between_members_as_percent_of_their_mean_size": 2.0}}}]}